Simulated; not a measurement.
{"formula": "YMn4Am3O12", "space_group": "Pm", "property": "electric field gradients and quadrupole couplings", "method": {"name": "r²SCAN+U (U = 1.7 eV on Mn)", "program": "dft", "known_error": "In our tests on 74 crystals, none a known magnet or with a U, 83 quadrupole couplings lay typically 10% from the measured ones, but small ones can be far off, and in four salts with nearly degenerate d orbitals Fe's Mössbauer splittings were mostly 1.6 to 3 times too large."}, "notes": ["The gradients are for atoms at rest. Vzz is the tensor's principal value of largest size. A coupling is the size of eQVzz/h, for the isotope's tabulated quadrupole moment Q (Stone, IAEA, INDC(NDS)-0833, 2021). A site's number counts its element's sites in the structure's order.", "Spin–orbit coupling is left out, which can move the gradients at and beside Am. In our tests it moved some heavy elements' by next to nothing, and Bi's in Bi₂Se₃ by over half.", "The gradients are those of the magnetic state, whose order, uneven filling of the orbitals or slight distortion can give a site a gradient or an asymmetry that the structure's symmetry forbids. Where it makes a site's atoms differ, the largest is given. An NQR line leaves out the hyperfine field of that order, which would split it.", "The remaining notes are on the crystal's structure and ground state.", "Nearly all the compounds of Am from which the hull is built are copies of like elements' compounds, so a missing competing phase is likelier than usual.", "A partly filled 5f shell has several states in r²SCAN, and a calculation can end in one that is up to 0.1 eV per atom above the lowest, with another gap and another ranking of the magnetic orders. In our tests against measurement, r²SCAN bound trivalent americium too weakly, by about 0.8 eV for each Am atom, and tetravalent by 0.4. So it can make americium divalent where it really isn't.", "The ground state's moments on americium are the spins alone, without the orbital moments that spin–orbit coupling brings. In trivalent americium, the usual kind, the orbital moment cancels the spin, so americium may really have no moment.", "r²SCAN puts the filled 5f levels of americium too high and the empty ones too low, which can close a gap, and then makes its magnetic order unreliable.", "r²SCAN+U can choose the wrong magnetic order, or give one to a crystal that really has none."], "caution": "Some of these results are doubtful; see the notes after them.", "values": {"sites": {"Y": {"Vzz_1e21_V_per_m2": -6.84, "asymmetry": 0.73}, "Mn1": {"Vzz_1e21_V_per_m2": -0.95, "asymmetry": 0.42, "Vzz_axis": "at 54° to its shortest bond (to O)", "isotope": "55Mn", "quadrupole_coupling_size_MHz": 7.55, "highest_NQR_line_MHz": 2.19}, "Mn2": {"Vzz_1e21_V_per_m2": -0.67, "asymmetry": 0.99, "isotope": "55Mn", "quadrupole_coupling_size_MHz": 5.33, "highest_NQR_line_MHz": 1.41}, "Am1": {"Vzz_1e21_V_per_m2": null}, "Am2": {"Vzz_1e21_V_per_m2": null}, "Am3": {"Vzz_1e21_V_per_m2": null}, "O1": {"Vzz_1e21_V_per_m2": 5.58, "asymmetry": 0.28, "isotope": "17O", "quadrupole_coupling_size_MHz": 3.45, "highest_NQR_line_MHz": 1.02}, "O2": {"Vzz_1e21_V_per_m2": 5.33, "asymmetry": 0.37, "isotope": "17O", "quadrupole_coupling_size_MHz": 3.3, "highest_NQR_line_MHz": 0.964}, "O3": {"Vzz_1e21_V_per_m2": 5.48, "asymmetry": 0.2, "isotope": "17O", "quadrupole_coupling_size_MHz": 3.4, "highest_NQR_line_MHz": 1.01}, "O4": {"Vzz_1e21_V_per_m2": 5.42, "asymmetry": 0.24, "isotope": "17O", "quadrupole_coupling_size_MHz": 3.36, "highest_NQR_line_MHz": 0.996}, "O5": {"Vzz_1e21_V_per_m2": 5.15, "asymmetry": 0.56, "isotope": "17O", "quadrupole_coupling_size_MHz": 3.18, "highest_NQR_line_MHz": 0.905}, "O6": {"Vzz_1e21_V_per_m2": 4.79, "asymmetry": 0.56, "isotope": "17O", "quadrupole_coupling_size_MHz": 2.97, "highest_NQR_line_MHz": 0.844}, "O7": {"Vzz_1e21_V_per_m2": 5.05, "asymmetry": 0.57, "isotope": "17O", "quadrupole_coupling_size_MHz": 3.12, "highest_NQR_line_MHz": 0.888}, "O8": {"Vzz_1e21_V_per_m2": 4.98, "asymmetry": 0.34, "isotope": "17O", "quadrupole_coupling_size_MHz": 3.08, "highest_NQR_line_MHz": 0.904}}}, "structure": {"cell": {"a": 5.382, "b": 7.493, "c": 5.865, "beta": 89.88}, "sites": [["Y", "1a", -0.0008, 0, 0.0197], ["Mn", "2c", 0.0124, 0.2492, 0.4418], ["Mn", "2c", 0.5102, 0.2475, 0.9401], ["Am", "1a", 0.5222, 0, 0.5107], ["Am", "1b", 0.021, 0.5, 0.8754], ["Am", "1b", 0.5017, 0.5, 0.3693], ["O", "1a", 0.105, 0, 0.4018], ["O", "1a", 0.404, 0, 0.9129], ["O", "1b", 0.5995, 0.5, 0.9628], ["O", "1b", 0.92, 0.5, 0.4695], ["O", "2c", 0.215, 0.2912, 0.114], ["O", "2c", 0.3095, 0.2913, 0.6118], ["O", "2c", 0.7209, 0.205, 0.2621], ["O", "2c", 0.8104, 0.1989, 0.7725]], "relaxed_in": "r²SCAN+U (U = 1.7 eV on Mn)", "starting_structure": "a guess, made by putting other elements into another crystal's structure, with its cell estimated from like compounds, by learned potentials and a fit to DFT's volumes"}, "ground_state": {"method": "r²SCAN+U", "program": "dft", "energy_above_hull_meV_per_atom": 17, "magnetic_order": "ferrimagnetic", "kind_of_order_is_decided_in_this_method": false}, "notes_on_the_results": {"notes": ["In 10²¹ V/m², Vzz comes out as −23.7 (asymmetry 0.59) at Am1, −28.6 (asymmetry 0.56) at Am2 and −24.8 (asymmetry 0.52) at Am3. That isn't given as a value, since the f shell may be partly filled, and this calculation can't be relied on for which of its orbitals are filled.", "By Löwdin's projections, Mn1's d orbitals hold 5.07 electrons, and dxy + dx²−y² − (dxz + dyz)/2 − dz² is −0.04, with z along the axis of Vzz; Mn2's d orbitals hold 5.06 electrons, and dxy + dx²−y² − (dxz + dyz)/2 − dz² is −0.11, with z along the axis of Vzz. These counts move charge from anions to cations, so they compare only between sites with like neighbours, and to about 0.03 electron. A positive imbalance makes Vzz more positive, but uneven p orbitals, which aren't counted, often outweigh it.", "At Y, O1, O2, O3, O4, O5, O6, O7 and O8, a coarser mesh of k-points may change the gradient by up to a quarter, or by 0.04 × 10²¹ V/m² where it is small.", "Where the asymmetry is near 1, Vzz's sign and axis say little.", "The remaining notes are on the crystal's structure and ground state.", "The electrons with a U may settle in several states, and this is the lowest that a search found in this cell.", "The crystal comes out as a metal with its U, which suits insulators: a U favours moments, and an order of charges or orbitals that would open a gap can be missed.", "Spin–orbit coupling takes the ground state's density of states at the Fermi level from 0.03 to 0.23 per eV per atom."]}, "run_times": {"this_property": ["r²SCAN+U single point with electric field gradients, 2 runs (20 atoms, spin-polarised): 3.8 min (392 k-points) and 7.3 min (768 k-points) on 16 vCPUs (Intel Xeon).", "r²SCAN+U single point (20 atoms, 392 k-points, spin-polarised): 3.5 min on 16 vCPUs (Intel Xeon).", "Together these used 3.9 vCPU-hours."]}}